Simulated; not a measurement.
{"formula": "C14H17N5O", "space_group": "P-1", "property": "electric field gradients and quadrupole couplings", "method": {"name": "r²SCAN+rVV10", "program": "dft", "known_error": "In our tests on 74 crystals, 83 quadrupole couplings of various elements lay typically 10% from the measured ones, and within 25% four times in five, though small ones can be far off."}, "notes": ["The gradients are for atoms at rest. Vzz is the tensor's principal value of largest size. A coupling is the size of eQVzz/h, for the isotope's tabulated quadrupole moment Q (Stone, IAEA, INDC(NDS)-0833, 2021). A site's number counts its element's sites in the structure's order.", "Our tests had no ²H, and no ¹⁴N in a molecule. Where water or a CH₃, NH₃ or NH₄ group turns, a measured coupling is an average, and can be far smaller.", "The remaining notes are on the crystal's structure and ground state.", "In a crystal of molecules, the gap in r²SCAN+rVV10 was typically 35 to 45% narrower than by G₀W₀ in our tests."], "caution": "Some of these results are doubtful; see the notes after them.", "values": {"sites": {"C1": {"Vzz_1e21_V_per_m2": -2.59, "asymmetry": 0.38}, "C2": {"Vzz_1e21_V_per_m2": -3.05, "asymmetry": 0.08}, "C3": {"Vzz_1e21_V_per_m2": 2.16, "asymmetry": 0.9}, "C4": {"Vzz_1e21_V_per_m2": 2.7, "asymmetry": 0.5}, "C5": {"Vzz_1e21_V_per_m2": 0.82, "asymmetry": 0.4}, "C6": {"Vzz_1e21_V_per_m2": 0.55, "asymmetry": 0.88}, "C7": {"Vzz_1e21_V_per_m2": -0.28, "asymmetry": 0.93}, "C8": {"Vzz_1e21_V_per_m2": -1.95, "asymmetry": 0.7}, "C9": {"Vzz_1e21_V_per_m2": 3.06, "asymmetry": 0.65}, "C10": {"Vzz_1e21_V_per_m2": 1.76, "asymmetry": 0.54}, "C11": {"Vzz_1e21_V_per_m2": 2.14, "asymmetry": 0.82}, "C12": {"Vzz_1e21_V_per_m2": 0.39, "asymmetry": 0.46}, "C13": {"Vzz_1e21_V_per_m2": -0.36, "asymmetry": 0.61}, "C14": {"Vzz_1e21_V_per_m2": -0.25, "asymmetry": 0.67}, "H1": {"Vzz_1e21_V_per_m2": 2.71, "asymmetry": 0.02, "isotope": "2H", "quadrupole_coupling_size_MHz": 0.187, "highest_NQR_line_MHz": 0.142}, "H2": {"Vzz_1e21_V_per_m2": 2.7, "asymmetry": 0.03, "isotope": "2H", "quadrupole_coupling_size_MHz": 0.187, "highest_NQR_line_MHz": 0.142}, "H3": {"Vzz_1e21_V_per_m2": 2.87, "asymmetry": 0.11, "isotope": "2H", "quadrupole_coupling_size_MHz": 0.198, "highest_NQR_line_MHz": 0.154}, "H4": {"Vzz_1e21_V_per_m2": 2.85, "asymmetry": 0.04, "isotope": "2H", "quadrupole_coupling_size_MHz": 0.197, "highest_NQR_line_MHz": 0.15}, "H5": {"Vzz_1e21_V_per_m2": 2.71, "asymmetry": 0.04, "isotope": "2H", "quadrupole_coupling_size_MHz": 0.187, "highest_NQR_line_MHz": 0.142}, "H6": {"Vzz_1e21_V_per_m2": 2.7, "asymmetry": 0.03, "isotope": "2H", "quadrupole_coupling_size_MHz": 0.186, "highest_NQR_line_MHz": 0.141}, "H7": {"Vzz_1e21_V_per_m2": 2.7, "asymmetry": 0.03, "isotope": "2H", "quadrupole_coupling_size_MHz": 0.186, "highest_NQR_line_MHz": 0.141}, "H8": {"Vzz_1e21_V_per_m2": 2.7, "asymmetry": 0.03, "isotope": "2H", "quadrupole_coupling_size_MHz": 0.187, "highest_NQR_line_MHz": 0.141}, "H9": {"Vzz_1e21_V_per_m2": 2.81, "asymmetry": 0.02, "isotope": "2H", "quadrupole_coupling_size_MHz": 0.194, "highest_NQR_line_MHz": 0.147}, "H10": {"Vzz_1e21_V_per_m2": 2.81, "asymmetry": 0.02, "isotope": "2H", "quadrupole_coupling_size_MHz": 0.194, "highest_NQR_line_MHz": 0.147}, "H11": {"Vzz_1e21_V_per_m2": 2.78, "asymmetry": 0.1, "isotope": "2H", "quadrupole_coupling_size_MHz": 0.192, "highest_NQR_line_MHz": 0.149}, "H12": {"Vzz_1e21_V_per_m2": 2.75, "asymmetry": 0.03, "isotope": "2H", "quadrupole_coupling_size_MHz": 0.19, "highest_NQR_line_MHz": 0.144}, "H13": {"Vzz_1e21_V_per_m2": 2.74, "asymmetry": 0.02, "isotope": "2H", "quadrupole_coupling_size_MHz": 0.189, "highest_NQR_line_MHz": 0.143}, "H14": {"Vzz_1e21_V_per_m2": 2.71, "asymmetry": 0.05, "isotope": "2H", "quadrupole_coupling_size_MHz": 0.187, "highest_NQR_line_MHz": 0.143}, "H15": {"Vzz_1e21_V_per_m2": 2.86, "asymmetry": 0.01, "isotope": "2H", "quadrupole_coupling_size_MHz": 0.198, "highest_NQR_line_MHz": 0.149}, "H16": {"Vzz_1e21_V_per_m2": 2.72, "asymmetry": 0.02, "isotope": "2H", "quadrupole_coupling_size_MHz": 0.188, "highest_NQR_line_MHz": 0.142}, "H17": {"Vzz_1e21_V_per_m2": 2.71, "asymmetry": 0.02, "isotope": "2H", "quadrupole_coupling_size_MHz": 0.187, "highest_NQR_line_MHz": 0.142}, "O": {"Vzz_1e21_V_per_m2": 19.2, "asymmetry": 0.25, "isotope": "17O", "quadrupole_coupling_size_MHz": 11.9, "highest_NQR_line_MHz": 3.52}, "N1": {"Vzz_1e21_V_per_m2": -5.33, "asymmetry": 0.43, "Vzz_axis": "at 90° to its shortest bond (to N)", "isotope": "14N", "quadrupole_coupling_size_MHz": 2.64, "highest_NQR_line_MHz": 2.26}, "N2": {"Vzz_1e21_V_per_m2": -10.6, "asymmetry": 0.89, "Vzz_axis": "along c", "isotope": "14N", "quadrupole_coupling_size_MHz": 5.22, "highest_NQR_line_MHz": 5.08}, "N3": {"Vzz_1e21_V_per_m2": -8.53, "asymmetry": 0.92, "Vzz_axis": "at 44° to its shortest bond (to N)", "isotope": "14N", "quadrupole_coupling_size_MHz": 4.21, "highest_NQR_line_MHz": 4.13}, "N4": {"Vzz_1e21_V_per_m2": -9.48, "asymmetry": 0.14, "Vzz_axis": "at 65° to its shortest bond (to N)", "isotope": "14N", "quadrupole_coupling_size_MHz": 4.68, "highest_NQR_line_MHz": 3.67}, "N5": {"Vzz_1e21_V_per_m2": 10.1, "asymmetry": 0.91, "Vzz_axis": "along c", "isotope": "14N", "quadrupole_coupling_size_MHz": 5.02, "highest_NQR_line_MHz": 4.91}}}, "structure": {"cell": {"a": 5.201, "b": 7.623, "c": 16.221, "alpha": 89.79, "beta": 88.16, "gamma": 87.8}, "sites": [["C", "2i", 0.0191, 0.2471, 0.3522], ["C", "2i", 0.02, 0.7361, 0.4936], ["C", "2i", 0.1015, 0.213, 0.6694], ["C", "2i", 0.116, 0.6772, 0.3477], ["C", "2i", 0.1272, 0.7, 0.7982], ["C", "2i", 0.1433, 0.2656, 0.1652], ["C", "2i", 0.1408, 0.2619, 0.0713], ["C", "2i", 0.1462, 0.6925, 0.7068], ["C", "2i", 0.1728, 0.6536, 0.4284], ["C", "2i", 0.1946, 0.1594, 0.5202], ["C", "2i", 0.2549, 0.1338, 0.6037], ["C", "2i", 0.3356, 0.7572, 0.106], ["C", "2i", 0.3982, 0.2471, 0.9358], ["C", "2i", 0.4069, 0.2496, 0.0295], ["H", "2i", 0.0274, 0.1519, 0.0515], ["H", "2i", 0.0377, 0.3807, 0.0493], ["H", "2i", 0.2072, 0.1829, 0.3483], ["H", "2i", 0.2337, 0.6138, 0.2994], ["H", "2i", 0.2076, 0.5752, 0.8217], ["H", "2i", 0.2243, 0.1405, 0.1882], ["H", "2i", 0.2539, 0.8011, 0.8195], ["H", "2i", 0.2698, 0.3676, 0.1856], ["H", "2i", 0.2216, 0.8737, 0.0878], ["H", "2i", 0.2283, 0.6428, 0.089], ["H", "2i", 0.309, 0.0978, 0.4707], ["H", "2i", 0.2861, 0.3628, 0.915], ["H", "2i", 0.2912, 0.1344, 0.916], ["H", "2i", 0.3372, 0.5708, 0.4447], ["H", "2i", 0.3466, 0.7592, 0.173], ["H", "2i", 0.5121, 0.1313, 0.0509], ["H", "2i", 0.5181, 0.3611, 0.0488], ["O", "2i", 0.4088, 0.059, 0.7193], ["N", "2i", 0.1008, 0.7078, 0.5747], ["N", "2i", 0.1997, 0.1652, 0.7403], ["N", "2i", 0.33, 0.6233, 0.5881], ["N", "2i", 0.3564, 0.6144, 0.6672], ["N", "2i", 0.4439, 0.0386, 0.6358]], "relaxed_in": "r²SCAN+rVV10", "starting_structure": "a measured one from the Crystallography Open Database"}, "ground_state": {"method": "r²SCAN+rVV10", "program": "dft", "energy_above_hull_meV_per_atom": 278, "magnetic_order": "none"}, "notes_on_the_results": {"notes": ["By Löwdin's projections, N2's p orbital along the axis of Vzz holds 1.51 electrons, and the two across it 1.03 each on average; N4's p orbital along the axis of Vzz holds 1.56 electrons, and the two across it 1.09 each on average; N5's p orbital along the axis of Vzz holds 0.88 electrons, and the two across it 1.37 each on average. These counts move charge from anions to cations, so they compare only between sites with like neighbours, and to about 0.03 electron. In our tests such counts followed large changes of a gradient, but not always those of about 10%.", "Where the asymmetry is near 1, Vzz's sign and axis say little.", "The remaining notes are on the crystal's structure and ground state.", "Its volume ends 6% smaller than in the measured structure from which it began. The calculation leaves out thermal and zero-point expansion."]}, "run_times": {"this_property": ["r²SCAN+rVV10 single point with electric field gradients (74 atoms, 70 k-points): 30 s on 16 vCPUs (AMD EPYC).", "r²SCAN+rVV10 single point (74 atoms, 70 k-points): 57 s on 16 vCPUs (Intel Xeon).", "Together these used 23 vCPU-minutes."]}}